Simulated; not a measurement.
{"formula": "BaSnF4", "space_group": "P4/nmm", "property": "Seebeck coefficient against doping and temperature", "of": {"carriers": "electrons"}, "method": {"name": "Boltzmann equation at a constant relaxation time, on HSE06's bands with spin–orbit coupling, as our own script fitted them to its levels and r²SCAN's", "program": "The DFT code and BoltzTraP2 26.3.1", "known_error": "In our only tests with gaps over 1 eV in r²SCAN, on three oxides and TiCoSb, whose gaps reach 2.2 eV, it fell short of all 14 measured coefficients, typically by a third. Our checks add no k-points between the lines that a note describes, so a value can occasionally be off by several times what they show, above all where many bands cross near an edge, as in a supercell."}, "notes": ["Each mass is that of one parabolic band with as many electrons and the same conductivity or Seebeck coefficient.", "While one sign of carrier conducts, the coefficient depends on how the relaxation time changes with energy, and not on its length. The second set of values has scattering in proportion to the density of states, which in doped crystals missed measurements by more, nearly always falling short, and sometimes had the wrong sign.", "The highest power factor is sought among the dopings of 10¹⁷ to 10²¹ per cm³ that give the coefficient the carriers' own sign, and leave the Fermi level within 0.5 eV of the gap.", "Doping only moves the Fermi level in the static crystal's bands, which is crude at 10²¹ per cm³. Phonon drag and polarons are left out, and whether the crystal can be so doped or so heated isn't calculated.", "The remaining notes are on the crystal's structure and ground state.", "The gap of a halide in r²SCAN+rVV10 is typically 25 to 35% too narrow, by our tests."], "caution": "Some of these results are doubtful; see the notes after them.", "values": {"net_doping_per_cm3": [1e+18, 1e+19, 1e+20, 1e+21], "seebeck_coefficient_microvolt_per_K": {"300 K": [-564, -365, -170, -27], "600 K": [-626, -428, -230, -55], "900 K": [-662, -463, -265, -80]}, "seebeck_coefficient_with_scattering_by_density_of_states_microvolt_per_K": {"300 K": [-552, -355, -164, -23], "600 K": [-619, -421, -224, -47], "900 K": [-653, -455, -256, -65]}, "seebeck_coefficient_by_axis_microvolt_per_K": {"a": {"300 K": [-564, -366, -170, -27], "600 K": [-626, -428, -230, -55], "900 K": [-662, -463, -265, -80]}, "c": {"300 K": [null, null, null, null], "600 K": [null, null, null, null], "900 K": [null, null, null, null]}}, "conductivity_over_relaxation_time_1e18_per_ohm_m_s": {"300 K": [0.041, 0.41, 4.1, 39], "600 K": [0.04, 0.4, 4.0, 38], "900 K": [0.04, 0.4, 4.0, 37]}, "conductivity_over_relaxation_time_by_axis_1e18_per_ohm_m_s": {"a": {"300 K": [0.061, 0.61, 6.1, 58], "600 K": [0.06, 0.6, 6.0, 57], "900 K": [0.06, 0.6, 5.9, 56]}, "c": {"300 K": [null, null, null, null], "600 K": [null, null, null, null], "900 K": [null, null, null, null]}}, "fermi_level_above_the_conduction_band_bottom_eV": {"300 K": [-0.11, -0.05, 0.02, 0.27], "600 K": [-0.26, -0.14, -0.01, 0.26], "900 K": [-0.43, -0.25, -0.06, 0.26]}, "conductivity_mass_in_electron_masses": {"300 K": [0.69, 0.69, 0.69, 0.73], "600 K": [0.7, 0.7, 0.7, 0.74], "900 K": [0.71, 0.71, 0.71, 0.75]}, "seebeck_mass_in_electron_masses": {"300 K": [1.7, 1.7, 1.6, 0.91], "600 K": [1.4, 1.4, 1.3, 0.92], "900 K": [1.2, 1.2, 1.2, 0.93]}, "highest_power_factor_over_relaxation_time_1e10_W_per_m_K2_s": {"300 K": 12, "600 K": 24, "900 K": 35}, "doping_at_that_power_factor_per_cm3": {"300 K": 1e+20, "600 K": 2e+20, "900 K": 3e+20}, "seebeck_coefficient_at_that_power_factor_microvolt_per_K": {"300 K": -164, "600 K": -168, "900 K": -167}, "gap_of_these_bands_eV": 4.38}, "structure": {"origin_choice": 2, "cell": {"a": 4.307, "c": 10.822}, "sites": [["Ba", "2c", 0.25, 0.25, 0.1367], ["Sn", "2c", 0.25, 0.25, 0.6199], ["F", "2a", 0.75, 0.25, 0], ["F", "2c", 0.25, 0.25, 0.8116], ["F", "4f", 0.75, 0.25, 0.3186]], "relaxed_in": "r²SCAN+rVV10", "starting_structure": "a calculated one from the Materials Project"}, "ground_state": {"method": "r²SCAN+rVV10", "program": "dft", "energy_above_hull_meV_per_atom": 0, "magnetic_order": "none"}, "notes_on_the_results": {"notes": ["The bands are r²SCAN's, corrected by a fit to HSE06's own levels at 48 k-points. Near the edges the fit misses a point that is left out of it by about 1 meV, on average.", "The bands have a gap of 4.38 eV, against a gap of 3.82 eV in r²SCAN with spin–orbit coupling.", "Within 0.3 eV of their bottom, the conduction bands have minima at M (one valley, shared by 2 bands). Valleys with a barrier of under 15 meV between them count as one. Where two bands cross, the interpolation can make the crossing look like a valley.", "The sums count the calculated bands' states within 1.2 eV of the band edges, with BoltzTraP2's limit on the Fermi function's argument (fd._FD_XMAX) set to 60. For the second set, our script finds the mean squared velocity at each energy in bins of 0.005 meV, on up to eight randomly shifted k-meshes.", "BoltzTraP2 interpolated the bands from 666 k-points that symmetry leaves distinct, and misses further points near the edges by about 1 meV. The crystal's lattice planes lie up to 10.8 Å apart, so each k-point near a band edge was put on a line of 16 across the zone, at right angles to those planes. As a check, the sums were repeated with lines of half as many, and with a Fourier series that is smoother from one line to the next, each time with other random shifts. That changes the given tables of Seebeck coefficients and conductivities by 5% or less, with a coefficient's size taken as at least 86 μV/K and at most 500. Any that it changes by over 5%, or doesn't give, is null, as is an axis's coefficient wherever its conductivity is. So is any mass or power factor that rests on one, or itself changes by over 10%, or whose best doping isn't settled. The values along an axis are null wherever it conducts under 2% as well as the best, since the fit's errors of a few meV can exceed the bands' own dispersion along it.", "The values without an axis are for grains of all orientations side by side. It can conduct under 5% as well along c as it does at best, so the coefficient there is of little use."]}, "run_times": {"this_property": ["r²SCAN single point, 2 runs (12 atoms): 11 s (64 k-points) and 20 s (196 k-points) on 4 vCPUs (AMD EPYC).", "r²SCAN single point with band energies, 4 runs (12 atoms, 64 k-points): from 8 s (bands at 4 k-points) to 13 s (bands at 42 k-points) on 4 vCPUs (AMD EPYC), summing to 41 s.", "r²SCAN+SOC single point with band energies, 8 runs (12 atoms, 64 k-points): from 10 s (bands at 6 k-points) to 2.2 min (bands at 118 k-points) on 16 vCPUs, summing to 8.1 min.", "Gaussian-process model of a hybrid's correction to the bands, 3 runs: 1 to 2 s each on 4 vCPUs (AMD EPYC), summing to 4 s.", "HSE06+SOC single point with band energies, 2 runs (12 atoms, 16 k-points, light settings): 2.1 min (bands at 23 k-points) and 2.2 min (bands at 19 k-points) on 16 vCPUs (AMD EPYC).", "BoltzTraP2, band interpolation and Boltzmann transport, 3 runs (12 atoms, 4 bands): from 8 s (362 irreducible k-points) to 11 s (666 irreducible k-points) on 4 vCPUs (Intel Xeon), summing to 29 s.", "BoltzTraP2, band interpolation and search for valleys (12 atoms, 4 bands, 200 irreducible k-points): 2 s on 4 vCPUs (Intel Xeon).", "Together these used 3.4 vCPU-hours."]}}